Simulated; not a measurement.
{"formula": "AgBr", "space_group": "Fm-3m", "property": "the electronic and static permittivities, Born charges and optical vibrations at Γ", "method": {"name": "the dielectric response, starting from the crystal as relaxed in r²SCAN+rVV10", "program": "our DFT code", "run_in": "r²SCAN+rVV10", "as_run": ["Our DFT code calculated the response to a field by perturbation theory in r²SCAN, and the vibrations at Γ from displacements in r²SCAN+rVV10, for the relaxed crystal."], "by_quantity": ["birefringence: r²SCAN, of the electrons alone, at long wavelengths; in size", "electronic permittivity: r²SCAN", "refractive index: r²SCAN, of the electrons alone, at long wavelengths"], "in_general": "Perturbation theory gives the electronic permittivity and, except in most magnets, the Born charges. Where it can't take the ground state's functional, another stands in. Harmonic vibrations give the ions' part. Against measurements, r²SCAN's electronic permittivity was typically 5% off (HSE06's 2%), at worst 31% high or 66% low, and the top frequency 3%. Across 120 crystals, r²SCAN's static permittivity was typically 4% off below 20, and 21% above. Our DFT code gives the electrons' response and force constants. A repeat uses VASP. Our own scripts take slopes where runs give only forces or Berry phases, impose symmetry and sum rules, find the modes, and apply Gonze and Lee's formulas."}, "notes": ["Our DFT code calculated the response to a field by perturbation theory in r²SCAN, and the vibrations at Γ from displacements in r²SCAN+rVV10, for the relaxed crystal."], "structure": {"cell": {"a": 5.735}, "sites": [["Ag", "4a", 0, 0, 0], ["Br", "4b", 0.5, 0.5, 0.5]], "relaxed_in": "r²SCAN+rVV10", "starting_structure": "a measured one from the Crystallography Open Database"}, "values": {"electronic_permittivity": "5.32 (in r²SCAN)", "static_permittivity": 11.2, "refractive_index": "2.307 (in r²SCAN)", "birefringence": "0 (in r²SCAN)", "lowest_optical_vibration_at_Γ_in_cm⁻¹": 92, "highest_vibration_at_Γ_without_the_longitudinal_shift_in_cm⁻¹": 92, "highest_vibration_at_Γ_with_the_longitudinal_shift_in_cm⁻¹": 133}, "notes_on_the_results": {"notes": ["Electronic permittivity ε∞, with the ions held: 5.32. Well below the gap and above the vibrations, the mean gives a refractive index of 2.307.", "Born charges in e, as means over directions: Ag +1.47, Br −1.47.", "Static permittivity, with the ions free and the cell held: 11.2. The ions' part comes from the vibration at 92 cm⁻¹, whose kinetic energy is 57% Br and 43% Ag.", "Optical vibrations at Γ, without the longitudinal shift, in cm⁻¹: 92* (×3). Those marked * are infrared-active. With the field that a long polar wave brings, the highest frequency in any direction is 133 cm⁻¹."]}, "run_times": {"this_calculation": ["Our DFT code, r²SCAN+rVV10 finite-difference Γ-point phonons with their ground state (2 atoms, 6×6×6 k-mesh): 12 s on 4 vCPUs (Intel Xeon).", "Our DFT code, r²SCAN DFPT permittivity and Born charges with their ground state (2 atoms, 6×6×6 k-mesh, 6×6×6 k-mesh for the field's response in a reduced basis): 16 s on 4 vCPUs (Intel Xeon).", "Together these used 1.9 vCPU-minutes."]}}